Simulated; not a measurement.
{"formula": "SbSI", "space_group": "Pnma", "property": "relaxed structure and formation energy", "method": {"name": "r²SCAN+rVV10", "program": "our DFT code", "known_error": "On crystals of molecules or chains in our tests, it missed measured formation enthalpies by 0.07 eV per atom and volumes by 3% on average. Its competing phases and elements may have used one too. Put on one zero, their energies agreed within 0.13 meV per atom in nine of ten, but about one magnetic run in fifty ended in another state."}, "notes": ["The values with spin–orbit coupling rest on a further run, with no atom moved. All the others leave it out. In our tests on six compounds, our DFT code and VASP differed by 0.01 eV per atom on average in the coupling's effect on the formation energy.", "The hull is built from a list of measured and predicted phases of these elements, in the same method. Most of those were relaxed by a learned potential and then loosely by DFT, which in a few left the potential's cell as it was.", "The gap in r²SCAN+rVV10 is typically 20 to 30% too narrow, by our tests.", "With spin–orbit coupling a gap in r²SCAN+rVV10 is usually too narrow, so it needn't be nearer the real one than the gap without."], "values": {"formation_energy_eV_per_atom": -0.379, "energy_above_hull_meV_per_atom": 0, "cohesive_energy_eV_per_atom": 2.82, "band_gap_eV": 1.88, "gap_is_direct": false, "least_direct_gap_eV": 1.97, "density_g_per_cm3": 5.17, "volume_Å3_per_atom": 30.08, "magnetic_order": "none", "formation_energy_with_spin_orbit_eV_per_atom": -0.366, "band_gap_with_spin_orbit_eV": 1.66, "least_direct_gap_with_spin_orbit_eV": 1.78, "dimensions_of_bonding": 1, "is_polar": false, "nearest_neighbours_Å": {"Sb–S": 2.48, "Sb–I": 3.11}, "neighbours": {"Sb": "3 S (1 at 2.48 and 2 at 2.70 Å) and 2 I at 3.11 Å", "S": "3 Sb (1 at 2.48 and 2 at 2.70 Å)", "I": "2 Sb at 3.11 Å (82° apart)"}, "shortest_distances_of_other_pairs_Å": {"Sb–Sb": 3.84}, "lowest_mixture_of_other_formulas": [{"formula": "Sb2S3", "space_group": "Pnma", "share_of_atoms": 0.556, "formation_energy_eV_per_atom": -0.319, "structure_is_from": "the Materials Project"}, {"formula": "SbI3", "space_group": "R-3", "share_of_atoms": 0.444, "formation_energy_eV_per_atom": -0.367, "structure_is_from": "the Materials Project"}], "energy_above_that_mixture_meV_per_atom": -39}, "measured": ["Measured at an unlisted temperature: a = 8.520 Å, b = 4.100 Å and c = 10.130 Å (Kikuchi et al., Journal of the Physical Society of Japan 23, 337, 1967; COD 1537520). The relaxed volume is 2.0% larger. In the measured cell, the relaxed fractional coordinates put every atom within 0.07 Å of its measured place.", "The measured band gap is about 1.89 eV, at 300 K, by optical absorption, on a single crystal, taken here to be of the form with space group Pnma (Liu et al., Materials, 2022).", "The measured melting point is 675 K, by differential thermal analysis (quoted by Aliev, Kondensirovannye Sredy i Mezhfaznye Granitsy, 2019).", "A measured gap includes the effects of vibrations and of spin–orbit coupling, which usually narrow it, and an optical one is lower again by the exciton's binding. Where the gap is indirect, a value that isn't said to be direct or indirect may be the lowest direct gap.", "Measured: density 5.33 g/cm³ (308 K, X-ray).", "Measured on SbSI (phase not stated): formation enthalpy -25.4 kcal/mol (vapour pressure measurement).", "Measured on SbSI (phase not stated): formation enthalpy -25.4 kcal/mol, or -0.367 eV/atom (vapour pressure measurement).", "Measured: optical gap 1.95 eV (paraelectric, 300 K, optical absorption edge).", "Measured: smallest direct gap 1.88 eV (paraelectric, along c, 298 K, E parallel to c, absorption edge).", "Measured: volume 29.73 Å³/atom (diffraction).", "Measured: volume 29.49 Å³/atom (diffraction)."], "structure": {"cell": {"a": 8.635, "b": 4.087, "c": 10.226}, "sites": [["Sb", "4c", 0.1172, 0.25, 0.1241], ["S", "4c", 0.3458, 0.25, 0.455], ["I", "4c", 0.0094, 0.25, 0.673]], "relaxed_in": "r²SCAN+rVV10", "before_relaxation": {"source": "a calculated one from the Materials Project", "space_group": "Pna2_1", "cell": {"a": 9.151, "b": 10.703, "c": 4.143}, "sites": [["Sb", "4a", 0.1044, 0.1222, 0], ["S", "4a", 0.15, 0.9598, 0.4863], ["I", "4a", 0.0098, 0.6822, 0.9799]]}}, "notes_on_the_results": {"notes": ["DFT reaches this structure both by itself and after a learned potential has taken the relaxation's first steps. No distortion of lower symmetry was looked for, except any that an order of spins or orbitals brings, so the crystal may be unstable against one.", "The crystal's relaxation began in space group Pna2_1 with 12 atoms in the primitive cell, and ended within 0.03 Å of the higher symmetry of space group Pnma.", "Through its 3 S and 2 I, Sb shares edges with 4 Sb.", "The strongest bonds, judged by their lengths, form chains, and the shortest contact between those is S–I at 3.66 Å.", "The formation energy is relative to rhombohedral Sb, orthorhombic S₈ and solid I₂.", "Only estimates put some other structures of this formula higher, so one may still be lower. They rest on stored DFT results in our DFT code's r²SCAN, shifted by a fit to the scale of our DFT code's r²SCAN+rVV10. Only the shift depends on structures that a learned potential relaxed. Of those with another symmetry than this one, the nearest is in space group C2/m, and is estimated to lie about 25 meV per atom higher.", "The relaxed crystal is itself among the listed phases, one from the Materials Project, and the Materials Project or the COD lists a sample in its space group.", "No moments survive from a start with parallel spins.", "The band gap is indirect, from a point near k = (0.5, 0.15, 0) to a point near k = (0.33, 0, 0.44). The least direct gap lies at a point near k = (0.25, 0, 0.38). Here k is in the reciprocal axes of the conventional cell."]}, "run_times": {"relaxation_and_ground_state": ["Our DFT code, r²SCAN+rVV10 single point, 3 runs (12 atoms): from 11 s (16 k-points) to 32 s (24 k-points, spin-polarised) on 4 vCPUs (AMD EPYC), summing to 69 s.", "Our DFT code, r²SCAN+rVV10 relaxation, 2 runs (12 atoms): 17 s (120 k-points, 6 steps) and 18 s (36 k-points, 11 steps) on 16 vCPUs (AMD EPYC).", "Our DFT code, r²SCAN+rVV10 relaxation, 2 runs (12 atoms, 16 k-points): 22 s (6 steps) and 27 s (7 steps) on 4 vCPUs (AMD EPYC).", "Our DFT code, r²SCAN+rVV10 single point with band energies, 4 runs (12 atoms, 36 k-points): from 8 s (bands at 37 k-points) to 11 s (bands at 30 k-points) on 16 vCPUs (AMD EPYC), summing to 39 s.", "Our DFT code, r²SCAN+rVV10 single point with band energies, 2 runs (12 atoms, 36 k-points): 14 s (bands at 7 k-points) and 14 s (bands at 10 k-points) on 4 vCPUs (AMD EPYC).", "Our DFT code, r²SCAN+rVV10+SOC single point with band energies, 2 runs (12 atoms, 16 k-points): 30 s (with a search for the band edges over many further k-points) and 32 s (bands at 16 k-points) on 16 vCPUs (AMD EPYC).", "Together these used 46 vCPU-minutes."]}}